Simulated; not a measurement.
{"formula": "Ba6Te3SeS2", "space_group": "C2/m", "property": "point defect", "of": {"defect": "K on Ba's site", "site": ["Ba", "8j", 0.246, 0.3306, 0.73]}, "method": {"name": "DD-RSH-CAM supercell at one k-point, with the atoms held where r²SCAN+rVV10 left them after a search in PBEsol, and corrected for its size", "program": "VASP 6.6.1, with our DFT code for the band gap and the permittivities, and pydefect 0.10.1 for the correction", "known_error": "Four deep acceptors' levels were 0.4 to 1.2 eV deeper than measured."}, "notes": ["Charges from +1 to −1 were calculated, in a supercell of 48 atoms whose images lie 12.6 Å apart. There, at one mean-value k-point, away from Γ, VASP relaxed eleven defect structures with PBEsol, and then, with r²SCAN+rVV10, the best at each charge that the defect held. A relaxation stops, often at its first step in the second functional, once it is predicted to gain under 4 meV more in the first or 8 meV in the second, and that gain is counted. One that runs out of steps may have up to 50 meV left. The size correction (after Kumagai and Oba) uses a static permittivity of 12.1 to 12.3 by axis. Of two sites it is on the one that is lowest at a charge of −1, by 0.01 eV in PBEsol. Its other charges were started only there, and on another site its levels may differ.", "The remaining notes are on the crystal's structure and ground state.", "The gap in r²SCAN+rVV10 is typically 20 to 30% too narrow, by our tests.", "With spin–orbit coupling a gap in r²SCAN+rVV10 is usually too narrow, so it needn't be nearer the real one than the gap without."], "caution": "Some of these results are doubtful; see the notes after them.", "structure": {"cell": {"a": 8.233, "b": 14.259, "c": 8.277, "beta": 109.37}, "sites": [["Ba", "4i", 0.2376, 0, 0.729], ["Ba", "8j", 0.246, 0.3306, 0.73], ["Te", "2a", 0, 0, 0], ["Te", "4g", 0, 0.3351, 0], ["Se", "2d", 0, 0.5, 0.5], ["S", "4h", 0, 0.167, 0.5]], "relaxed_in": "r²SCAN+rVV10", "starting_structure": "a calculated one from the Alexandria database"}, "values": {"stable_charges": null, "transition_levels": null}, "ground_state": {"method": "r²SCAN+rVV10", "program": "our DFT code", "energy_above_hull_meV_per_atom": 26, "magnetic_order": "none"}, "notes_on_the_results": {"notes": ["VASP then ran DD-RSH-CAM on two of the defect's structures and on the perfect cell, with the atoms held. Those are the states that were stable in r²SCAN or might become so, and the hybrid hasn't tested any other charge. The valence-band top is the perfect cell's highest level, moved by r²SCAN's step from its k-point to the true top, and the gap of 2.9 eV is DD-RSH-CAM's by our DFT code. These values leave out spin–orbit coupling, which narrows the ground state's gap by 0.23 eV. DD-RSH-CAM's share of exact exchange falls from 100% at short range to 20% at long range, which is the inverse of the crystal's electronic permittivity, and is half way between at 0.4 Å.", "Its levels in DD-RSH-CAM aren't settled, since at a charge of 0 a carrier has a wide orbital, which in so small a cell gains up to 0.3 eV too much by exchange with itself.", "Counting from the valence-band top, the study from r²SCAN+rVV10's energies, in HSE06's gap of 2.3 eV, has (0/−1) at 0.42 eV. That puts (0/−1) 1.93 eV below HSE06's conduction-band bottom. That study's energy at a charge of 0 isn't plain r²SCAN's, whose self-interaction tends to spread a carrier. The trapped hole's energy is taken from its orbital, as calculated in the same structure without that carrier.", "These further numbers aren't settled. By DD-RSH-CAM's own states, at 0 and −1, (0/−1) lies 0.40 eV above the valence-band top. The energy of so spread a hole depends on the cell. At its one k-point, the perfect crystal's highest filled level lies 0.16 eV below the valence-band top, and the hole gains up to 0.29 eV by exchange with itself."]}, "run_times": {"this_property": ["Our DFT code, r²SCAN DFPT permittivity and Born charges with their ground state (12 atoms, 32 k-points, further k-points of its own for the field's response): 34 s on 16 vCPUs (AMD EPYC).", "Our DFT code, RPA@r²SCAN dielectric matrix at one q-point with its ground state (12 atoms, 1 k-point, 1,912 empty bands, 150 eV screening cutoff): 40 s on 16 vCPUs (Intel Xeon).", "Our DFT code, DD-RSH-CAM single point (12 atoms, 3×3×3 k-mesh): 2.4 min on 16 vCPUs (Intel Xeon).", "Our DFT code, DD-RSH-CAM's screened stand-in single point with band energies (12 atoms, 3×3×3 k-mesh, bands at 3 k-points): 2.1 min on 16 vCPUs (AMD EPYC).", "Our DFT code, r²SCAN single point, 2 runs (12 atoms): 15 s (3×3×3 k-mesh) and 36 s (100 k-points) on 4 vCPUs (AMD EPYC).", "Our DFT code, r²SCAN single point with band energies, 3 runs (12 atoms, 3×3×3 k-mesh): from 11 s (bands at 47 k-points) to 21 s (bands at 75 k-points) on 16 vCPUs (AMD EPYC), summing to 43 s.", "Our DFT code, HSE06 single point with band energies (12 atoms, 3×3×3 k-mesh, bands at 3 k-points): 3.8 min on 16 vCPUs (Intel Xeon).", "Our DFT code, r²SCAN single point with band energies (12 atoms, 36 k-points, bands at 4 k-points): 29 s on 4 vCPUs (Intel Xeon).", "Our DFT code, r²SCAN DFPT Γ-point phonons, permittivity and Born charges with their ground state (12 atoms, 32 k-points, further k-points of its own for the field's response): 98 s on 16 vCPUs (Intel Xeon).", "pydefect, finite-size charge corrections, 19 runs: 2 to 4 s each on 4 vCPUs, summing to 53 s.", "Its runs, timed or not, include those on the perfect crystal, and the semilocal search for the defect's structures."]}}